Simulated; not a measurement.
{"formula": "Hg3ZrS2Cl6", "space_group": "P2_1/c", "property": "Bader charges", "method": {"name": "r²SCAN+rVV10, with Bader's analysis of the density", "program": "our DFT code", "known_error": "In our tests on over 100 crystals, our DFT code's and VASP's mean charges of an element differed by 0.01 e in the median, and by about 0.3 e at most, in perchlorates, where our DFT code's match a calculation with all the electrons."}, "notes": ["A Bader charge is not an oxidation state: in a salt it's usually smaller, and in an alloy it also counts how the atoms share the space.", "Our own script averages the atoms' charges, and gives any maximum of the density on a bond between two like atoms of a non-metal or metalloid to those atoms.", "The values leave out spin–orbit coupling.", "The remaining notes are on the crystal's structure and ground state.", "The gap of a halide in r²SCAN+rVV10 is typically 25 to 35% too narrow, by our tests."], "structure": {"cell": {"a": 6.546, "b": 7.337, "c": 12.95, "beta": 92.29}, "sites": [["Hg", "2a", 0, 0, 0], ["Hg", "4e", 0.0081, 0.1971, 0.2631], ["Zr", "2d", 0.5, 0, 0.5], ["S", "4e", 0.1633, 0.5435, 0.6688], ["Cl", "4e", 0.1738, 0.6432, 0.9397], ["Cl", "4e", 0.3544, 0.0548, 0.6702], ["Cl", "4e", 0.3697, 0.2049, 0.9342]], "relaxed_in": "r²SCAN+rVV10", "starting_structure": "a measured one from the Crystallography Open Database"}, "values": {"mean_charges_e": {"Hg": 0.71, "Zr": 2.45, "S": -0.34, "Cl": -0.65}, "mean_basin_volumes_Å3": {"Hg": 23.1, "Zr": 11.6, "S": 24.8, "Cl": 29.6}}, "ground_state": {"method": "r²SCAN+rVV10", "program": "our DFT code", "energy_above_hull_meV_per_atom": 0, "magnetic_order": "none"}, "run_times": {"this_property": ["Our DFT code, r²SCAN+rVV10 single point with Bader charges (24 atoms, 64 k-points): 19 s on 16 vCPUs (AMD EPYC)."]}}